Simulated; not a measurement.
{"formula": "MgMn6Nb4O18", "space_group": "P3", "property": "effective masses", "method": {"name": "r²SCAN+U without spin–orbit coupling or phonons, as the bare bands' conductivity masses, averaged over each edge's carriers at 300 K", "program": "The DFT code and BoltzTraP2 26.3.1"}, "notes": ["A carrier's mass is the harmonic mean over directions.", "The distance to the next band is the least at one k-point, among the states within 0.1 eV of the edge.", "A density-of-states mass is that of one band with both spins which would hold as many carriers.", "The moments are held in their order, which a real crystal may have lost at 300 K. Another order, even of nearly the same energy, can halve or double a heavy mass.", "Values are capped at 50 mₑ. A heavier mass is only rough, and the interpolation's noise can make it far too light.", "These masses can depend strongly on the U, and with the same U two codes differed by a quarter in one of our tests. Real carriers in such a crystal may hop as small polarons, which are left out.", "Coordinates of k are in the reciprocal axes of the conventional cell.", "The remaining notes are on the crystal's structure and ground state.", "In our tests on oxides of divalent Mn or Ni, the gap in r²SCAN with a U was mostly too narrow, by up to 1.8 eV.", "r²SCAN+U can choose the wrong magnetic order, or give one to a crystal that really has none."], "caution": "Some of these results are doubtful; see the notes after them.", "structure": {"cell": {"a": 5.22, "c": 14.438}, "sites": [["Mg", "1a", 0, 0, 0.0011], ["Mn", "1a", 0, 0, 0.2089], ["Mn", "1a", 0, 0, 0.6962], ["Mn", "1b", "1/3", "2/3", 0.1624], ["Mn", "1b", "1/3", "2/3", 0.3709], ["Mn", "1b", "1/3", "2/3", 0.6741], ["Mn", "1b", "1/3", "2/3", 0.8871], ["Nb", "1c", "2/3", "1/3", 0.0438], ["Nb", "1c", "2/3", "1/3", 0.338], ["Nb", "1c", "2/3", "1/3", 0.5506], ["Nb", "1c", "2/3", "1/3", 0.833], ["O", "3d", 0.0044, 0.6483, 0.7791], ["O", "3d", 0.0273, 0.3773, 0.2794], ["O", "3d", 0.3219, 0.2949, 0.1052], ["O", "3d", 0.3464, 0.0283, 0.6093], ["O", "3d", 0.3747, 0.0543, 0.9441], ["O", "3d", 0.422, 0.4076, 0.4318]], "relaxed_in": "r²SCAN+U (U = 1.7 eV on Mn)", "starting_structure": "a calculated one from the Materials Project"}, "values": {"electron_mass_mₑ": 8.2, "electron_masses_by_direction_mₑ": {"in the ab plane": 5.5, "along c": "over 50"}, "electron_density_of_states_mass_mₑ": 6.0, "effective_density_of_conduction_states_at_300_K_per_cm3": 3.7e+20, "conduction_bottom_at": "near k = (0.67, −0.33, 0.22)", "distance_to_the_next_conduction_band_of_its_spin_eV": 0.14, "distance_to_the_conduction_bottom_of_the_other_spin_eV": 1.11, "hole_mass_mₑ": 7.9, "hole_masses_by_direction_mₑ": {"in the ab plane": 5.3, "along c": "over 50"}, "hole_density_of_states_mass_mₑ": 5.1, "effective_density_of_valence_states_at_300_K_per_cm3": 2.9e+20, "valence_top_at": "K", "distance_to_the_next_valence_band_of_its_spin_eV": 0.0, "distance_to_the_valence_top_of_the_other_spin_eV": 0.12}, "ground_state": {"method": "r²SCAN+U", "program": "dft", "energy_above_hull_meV_per_atom": 71, "magnetic_order": "ferrimagnetic", "kind_of_order_is_decided_in_this_method": false}, "notes_on_the_results": {"notes": ["Electrons, whose edge lies at a point near k = (0.67, −0.33, 0.22): 5.49 mₑ in the ab plane and 2300 along c, with a harmonic mean of 8.22. Their density-of-states mass, that of one band with both spins which would hold as many carriers as all their valleys do, is 6.04 mₑ. At the edge's own wavevector, the next band of its spin lies 0.18 eV higher. Among the states within 0.1 eV of the edge, that vertical distance falls to about 0.14 eV. The other spin's edge lies about 1.11 eV higher.", "Holes, whose edge lies at K: 5.26 mₑ in the ab plane and 870 along c, with a harmonic mean of 7.86. Their density-of-states mass, that of one band with both spins which would hold as many carriers as all their valleys do, is 5.11 mₑ. At the edge's own wavevector, the next band of its spin lies 0.21 eV lower. Among the states within 0.1 eV of the edge, that vertical distance falls to zero. The other spin's edge lies about 0.12 eV lower.", "The gap of these bands, 0.47 eV, is well under HSE06's, 1.26, but HSE06 can overstate the gaps of such compounds, so either may be the nearer.", "The real crystal may be a metal, without these band edges.", "The remaining notes are on the crystal's structure and ground state.", "The magnetic order is undecided, since the lowest states are too close to rank with confidence."], "on_the_method": {"known_error": "We have no test on magnets or on bands as narrow as its electrons' and holes', whose masses depend strongly on the functional and the U, and whose real carriers often hop as small polarons."}}, "run_times": {"this_property": ["r²SCAN+U single point with band energies, 5 runs (29 atoms, 150 k-points, spin-polarised): from 36 s (bands at 2 k-points) to 4.6 min (bands at 320 k-points) on 16 vCPUs (AMD EPYC), summing to 13 min.", "BoltzTraP2, band interpolation and Boltzmann transport (29 atoms, 8 bands, 216 irreducible k-points): 3 s on 4 vCPUs (AMD EPYC).", "Together these used 3.3 vCPU-hours."]}}